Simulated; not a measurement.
{"formula": "Pd6In2H", "space_group": "Fm-3m", "property": "Bader charges", "method": {"name": "r²SCAN, with Bader's analysis of the density", "program": "our DFT code", "known_error": "In our tests on over 100 crystals, our DFT code's and VASP's mean charges of an element differed by 0.01 e in the median, and by about 0.3 e at most, in perchlorates, where our DFT code's match a calculation with all the electrons."}, "notes": ["A Bader charge is not an oxidation state: in a salt it's usually smaller, and in an alloy it also counts how the atoms share the space.", "Our own script averages the atoms' charges, and gives any maximum of the density on a bond between two like atoms of a non-metal or metalloid to those atoms.", "Electrons between the atoms, as in an electride, count as an atom's unless the density has a maximum there."], "structure": {"cell": {"a": 8.04}, "sites": [["Pd", "24e", 0.2514, 0, 0], ["In", "8c", 0.25, 0.25, 0.25], ["H", "4a", 0, 0, 0]], "relaxed_in": "r²SCAN", "starting_structure": "a calculated one from the Alexandria database"}, "values": {"mean_charges_e": {"Pd": -0.27, "In": 0.85, "H": -0.09}, "mean_basin_volumes_Å3": {"Pd": 16.2, "In": 14.8, "H": 2.9}}, "ground_state": {"method": "r²SCAN", "program": "our DFT code", "energy_above_hull_meV_per_atom": 10, "magnetic_order": "none"}, "run_times": {"this_property": ["Our DFT code, r²SCAN single point with Bader charges (9 atoms, 9×9×9 k-mesh): 5 s on 4 vCPUs (AMD EPYC)."]}}